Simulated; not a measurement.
{"formula": "Cu2In2TeS3", "space_group": "C2", "property": "point defect", "of": {"defect": "Mg on Cu's site"}, "method": {"name": "r²SCAN supercell at one k-point, searched from several starting structures in PBEsol, corrected for its size, and set against HSE06's band edges", "program": "VASP 6.6.1, with our DFT code for the band edges and the permittivity, and pydefect 0.10.1 for the correction"}, "notes": ["Only the nearest neighbours are listed, so longer bonds may be left out.", "The remaining notes are on the crystal's structure and ground state.", "r²SCAN puts Cu's and Ag's filled d levels too high, so such a compound's gap is typically 0.6 to 1.1 eV too narrow, and can close."], "caution": "Some of these results are doubtful; see the notes after them.", "values": {"host_band_gap_eV": 1.04, "stable_charges": [1, 0], "transition_levels": [{"charges": "+1/0", "above_valence_band_eV": 1.03, "below_conduction_band_eV": 0.01, "kind": "shallow donor"}], "formation_energy_with_fermi_level_at_valence_band_top_eV": {"+1": -0.19, "0": 0.84}, "formation_energy_with_fermi_level_in_mid_gap_eV": 0.33, "growth_for_these_energies": {"favours_the_defect": "most", "chemical_potentials_from_elements_at_0_K_eV": {"Mg": -2.3, "Cu": 0.0}, "in_equilibrium_with": ["the phases into which the crystal would decompose, in its place", "solid CuInS₂ from the Materials Project", "solid CuInTe₂ from the Materials Project", "solid InTe (structure by analogy)", "solid MgS from the Materials Project"]}}, "structure": {"cell": {"a": 12.778, "b": 5.715, "c": 5.678, "beta": 116.22}, "sites": [["Cu", "4c", 0.1382, 0, 0.415], ["In", "4c", 0.1297, 0.4597, 0.8648], ["Te", "2a", 0, 0.7695, 0], ["S", "2b", 0, 0.1974, 0.5], ["S", "4c", 0.2498, 0.7282, 0.7255]], "relaxed_in": "r²SCAN", "starting_structure": "a calculated one from the Open Quantum Materials Database"}, "ground_state": {"method": "r²SCAN", "program": "our DFT code", "energy_above_hull_meV_per_atom": 29, "magnetic_order": "none"}, "notes_on_the_results": {"notes": ["Charges from +1 to −1 were calculated, in a supercell of 48 atoms whose images lie 10.7 Å apart. There, at one mean-value k-point, away from Γ, VASP relaxed eleven defect structures with PBEsol, and then, with r²SCAN, the best at each charge that the defect held. A relaxation stops, often at its first step in the second functional, once it is predicted to gain under 4 meV more in the first or 8 meV in the second, and that gain is counted. One that runs out of steps may have up to 50 meV left. The size correction (after Kumagai and Oba) uses a static permittivity of 11.4 to 12.5 by axis, from our DFT code's perturbation theory with r²SCAN. That functional gives this crystal a direct gap of only 0.34 eV, so the permittivity is a rough one, from a coarse k-mesh that avoids the points of high symmetry.", "Aligned by the mean electrostatic potential, HSE06's valence-band top lies 0.59 eV below r²SCAN's, and its conduction-band bottom 0.11 eV above r²SCAN's, whose gap is 0.35 eV with the supercell's settings. These values leave out spin–orbit coupling, which narrows the ground state's gap by 0.02 eV. Unless it is said below, a deep level stays put while those edges move, so its depth changes by that edge's shift.", "The level (+1/0) is shallow: no deeper state of its electron was found by a search that began in PBEsol, and a hydrogen-like model with a calculated band mass of 0.11 free-electron masses binds it by roughly 0.01 eV.", "At a charge of +1, it has 3 S at 2.44 Å and 1 Te at 2.70 Å, where Cu had 3 S at 2.32 Å and 1 Te at 2.59 Å.", "These energies put the crystal 29 meV per atom above its competing phases of other formulas, which is within the functional's error, so it is taken as level with them, which narrows the chemical potentials' range or fixes them.", "At a charge of −1 the extra electrons spread widely from each of the search's usual starting structures that settled in PBEsol, whose conduction band lies too low. So four distorted starting structures were relaxed again at a k-point where that band lies 0.47 eV higher. The lowest structure that kept those electrons localised was relaxed in r²SCAN at the usual k-point, and kept them there too.", "With the Fermi level at the valence-band top, the formation energy is 2.79 eV at a charge of −1. By these runs that charge is never stable, and in a larger cell the defect may not keep it.", "With the Fermi level less than 0.19 eV above the valence-band top its energy is below zero, so it would form until it had pushed the Fermi level back."], "on_the_method": {"known_error": "Twenty donors' levels were 0.15 eV from measured ones on average, but the seven deeper than 0.1 eV were 0.4 off and the worst 1.4; formation energies were 0.5 eV off for Schottky and Frenkel pairs, nearly all in halides, and a like calculation of neutral oxygen vacancies was 0.8 eV off."}}, "run_times": {"this_property": ["Our DFT code, r²SCAN single point (8 atoms, 48 k-points): 7 s on 4 vCPUs (Intel Xeon 6975P-C).", "Our DFT code, HSE06 single point (8 atoms, 75 k-points): 71 s on 16 vCPUs (AMD EPYC).", "Our DFT code, r²SCAN single point with band energies (8 atoms, 5×5×5 k-mesh, bands at 4 k-points): 12 s on 4 vCPUs (AMD EPYC).", "Our DFT code, r²SCAN DFPT permittivity and Born charges with their ground state (8 atoms, 48 k-points): 5.6 min on 4 vCPUs (Intel Xeon 6975P-C).", "Our DFT code, r²SCAN DFPT Γ-point phonons with their ground state (8 atoms, 48 k-points): 58 min on 4 vCPUs (Intel Xeon 6975P-C).", "pydefect, finite-size charge corrections, 11 runs: 2 to 3 s each on 4 vCPUs (Intel Xeon), summing to 28 s.", "Its runs, timed or not, include those on the perfect crystal, and any on an element, but not those behind its hull of competing phases."]}}